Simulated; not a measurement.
{"series": "added X (8.3 per nm², or 1 for each (1×1) cell of the unreconstructed face), on bare Mo(211)", "what_changes": "the halogen X", "about": "These values are gathered from the members' own records, and the series may have further members that aren't given here. A pair of members is compared in the methods that have both. The methods disagree on it if two put it in opposite orders, each by more than any stated margin, and it's otherwise too close to tell if one is within that margin. Signs are counted likewise. A percentage is null where the mean size is within the margin. Agreement between methods doesn't show that they're right.", "quantities": [{"quantity": "the mean energy of 1/2 X₂(g) → X(surface), in eV", "methods_and_checks": ["r²SCAN+rVV10, on the lowest structures that a search on learned potentials and DFT's relaxations found. A mean or a change counts from the starting surface. RPBE and rev-vdW-DF2 are single points on the r²SCAN+rVV10 structures and lattice, and of those only rev-vdW-DF2 has dispersion. The cell keeps the untreated lattice, so a modified layer can be strained. Energies have no zero-point, thermal or spin–orbit terms, and none is a barrier. Against measurements, r²SCAN+rVV10 overbound atoms on metals by a mean 12% of their bonds (28% for halogens), where RPBE erred by 5%, and its shifts of levels were off by 38%. Both missed our marks."], "members": [{"member": "F", "note": "The added atoms lie on the surface, and break none of its back bonds. Its own record lists a doubt.", "r²SCAN+rVV10": -4.86, "RPBE": -4.26, "rev-vdW-DF2": -4.55}, {"member": "Cl", "note": "The added atoms lie on the surface, and break none of its back bonds. Its own record lists a doubt.", "r²SCAN+rVV10": -3.22, "RPBE": -2.48, "rev-vdW-DF2": -2.95}, {"member": "Br", "note": "The added atoms lie on the surface, and break none of its back bonds. Its own record lists a doubt.", "r²SCAN+rVV10": -2.92, "RPBE": -2.11, "rev-vdW-DF2": -2.65}], "agreement": {"margin": 0.03, "all methods": {"on_each_member's_sign": {"agree": 3, "disagree": 0}, "on_each_pair's_order": {"agree": 3, "disagree": 0}}, "RPBE against r²SCAN+rVV10": {"on_each_member's_sign": {"agree": 3, "disagree": 0}, "on_each_pair's_order": {"agree": 3, "disagree": 0}, "mean_difference": 0.717, "mean_absolute_difference_as_percent_of_the_mean_size": 19.5, "mean_absolute_difference_in_changes_between_members_as_percent_of_their_mean_size": 10.8}, "rev-vdW-DF2 against r²SCAN+rVV10": {"on_each_member's_sign": {"agree": 3, "disagree": 0}, "on_each_pair's_order": {"agree": 3, "disagree": 0}, "mean_difference": 0.283, "mean_absolute_difference_as_percent_of_the_mean_size": 7.7, "mean_absolute_difference_in_changes_between_members_as_percent_of_their_mean_size": 2.1}}}, {"quantity": "the change of the work function, in eV", "methods_and_checks": ["r²SCAN+rVV10, on the lowest structures that a search on learned potentials and DFT's relaxations found. A mean or a change counts from the starting surface. RPBE and rev-vdW-DF2 are single points on the r²SCAN+rVV10 structures and lattice, and of those only rev-vdW-DF2 has dispersion. The cell keeps the untreated lattice, so a modified layer can be strained. Energies have no zero-point, thermal or spin–orbit terms, and none is a barrier. Against measurements, r²SCAN+rVV10 overbound atoms on metals by a mean 12% of their bonds (28% for halogens), where RPBE erred by 5%, and its shifts of levels were off by 38%. Both missed our marks."], "members": [{"member": "F", "note": "Its own record lists a doubt.", "r²SCAN+rVV10": 1.66, "RPBE": 1.61, "rev-vdW-DF2": 1.55}, {"member": "Cl", "note": "Its own record lists a doubt.", "r²SCAN+rVV10": 0.83, "RPBE": 0.89, "rev-vdW-DF2": 0.77}, {"member": "Br", "note": "Its own record lists a doubt.", "r²SCAN+rVV10": 0.55, "RPBE": 0.57, "rev-vdW-DF2": 0.46}], "agreement": {"margin": 0.03, "all methods": {"on_each_member's_sign": {"agree": 3, "disagree": 0}, "on_each_pair's_order": {"agree": 3, "disagree": 0}}, "RPBE against r²SCAN+rVV10": {"on_each_member's_sign": {"agree": 3, "disagree": 0}, "on_each_pair's_order": {"agree": 3, "disagree": 0}, "mean_difference": 0.01, "mean_absolute_difference_as_percent_of_the_mean_size": 4.3, "mean_absolute_difference_in_changes_between_members_as_percent_of_their_mean_size": 9.9}, "rev-vdW-DF2 against r²SCAN+rVV10": {"on_each_member's_sign": {"agree": 3, "disagree": 0}, "on_each_pair's_order": {"agree": 3, "disagree": 0}, "mean_difference": -0.0867, "mean_absolute_difference_as_percent_of_the_mean_size": 8.6, "mean_absolute_difference_in_changes_between_members_as_percent_of_their_mean_size": 4.5}}}, {"quantity": "the energy to take off Mo(g), in eV", "methods_and_checks": ["r²SCAN+rVV10. Each value is one local removal from the lowest structure that a search found, with ligands from within 5 Å. What stays behind was only relaxed, so a value is an upper bound, and can jump by several eV between members with the atom that was within reach and how well its hole heals. All the methods share those structures, so their agreement doesn't make such a jump a trend in etching. None has been checked against a measurement. RPBE and rev-vdW-DF2 are single points on the r²SCAN+rVV10 structures and lattice, and of those only rev-vdW-DF2 has dispersion. The cell keeps the untreated lattice, so a modified layer can be strained. Energies have no zero-point, thermal or spin–orbit terms, and none is a barrier."], "members": [{"member": "F", "note": "Bonds cut: 5 Mo–Mo and 2 Mo–F. Its own record lists a doubt.", "r²SCAN+rVV10": 8.51, "RPBE": 7.78, "rev-vdW-DF2": 8.99}, {"member": "Cl", "note": "Bonds cut: 5 Mo–Mo and 2 Mo–Cl. Its own record lists a doubt.", "r²SCAN+rVV10": 6.85, "RPBE": 6.29, "rev-vdW-DF2": 7.51}, {"member": "Br", "note": "Bonds cut: 5 Mo–Mo and 2 Mo–Br. Its own record lists a doubt.", "r²SCAN+rVV10": 6.92, "RPBE": 6.48, "rev-vdW-DF2": 7.62}], "agreement": {"margin": 0.03, "all methods": {"on_each_member's_sign": {"agree": 3, "disagree": 0}, "on_each_pair's_order": {"agree": 3, "disagree": 0}}, "RPBE against r²SCAN+rVV10": {"on_each_member's_sign": {"agree": 3, "disagree": 0}, "on_each_pair's_order": {"agree": 3, "disagree": 0}, "mean_difference": -0.577, "mean_absolute_difference_as_percent_of_the_mean_size": 7.8, "mean_absolute_difference_in_changes_between_members_as_percent_of_their_mean_size": 17.5}, "rev-vdW-DF2 against r²SCAN+rVV10": {"on_each_member's_sign": {"agree": 3, "disagree": 0}, "on_each_pair's_order": {"agree": 3, "disagree": 0}, "mean_difference": 0.613, "mean_absolute_difference_as_percent_of_the_mean_size": 8.3, "mean_absolute_difference_in_changes_between_members_as_percent_of_their_mean_size": 13.3}}}, {"quantity": "the energy to take off MoX₄(g), in eV", "methods_and_checks": ["r²SCAN+rVV10. Each value is one local removal from the lowest structure that a search found, with ligands from within 5 Å. What stays behind was only relaxed, so a value is an upper bound, and can jump by several eV between members with the atom that was within reach and how well its hole heals. All the methods share those structures, so their agreement doesn't make such a jump a trend in etching. None has been checked against a measurement. RPBE and rev-vdW-DF2 are single points on the r²SCAN+rVV10 structures and lattice, and of those only rev-vdW-DF2 has dispersion. The cell keeps the untreated lattice, so a modified layer can be strained. Energies have no zero-point, thermal or spin–orbit terms, and none is a barrier."], "members": [{"member": "F", "note": "Bonds cut: 5 Mo–Mo and 6 Mo–F. It had 2 of its 4 ligands, and took 2 from other atoms. Its own record lists a doubt.", "r²SCAN+rVV10": 9.01, "RPBE": 6.83, "rev-vdW-DF2": 8.43}, {"member": "Cl", "note": "Bonds cut: 5 Mo–Mo and 9 Mo–Cl. It had 2 of its 4 ligands, and took 2 from other atoms. With the rest in its lowest known form it would be 7.86 eV in r²SCAN+rVV10, by a run with a doubt. Its own record lists a doubt.", "r²SCAN+rVV10": 8.43, "RPBE": 5.17, "rev-vdW-DF2": 8.02}, {"member": "Br", "note": "Bonds cut: 5 Mo–Mo and 8 Mo–Br. It had 2 of its 4 ligands, and took 2 from other atoms. With the rest in its lowest known form it would be 7.85 eV in r²SCAN+rVV10, by a run with a doubt. Its own record lists a doubt.", "r²SCAN+rVV10": 8.56, "RPBE": 4.91, "rev-vdW-DF2": 8.14}], "agreement": {"margin": 0.03, "all methods": {"on_each_member's_sign": {"agree": 3, "disagree": 0}, "on_each_pair's_order": {"agree": 2, "disagree": 1}}, "RPBE against r²SCAN+rVV10": {"on_each_member's_sign": {"agree": 3, "disagree": 0}, "on_each_pair's_order": {"agree": 2, "disagree": 1}, "mean_difference": -3.03, "mean_absolute_difference_as_percent_of_the_mean_size": 35.0, "mean_absolute_difference_in_changes_between_members_as_percent_of_their_mean_size": 253.4}, "rev-vdW-DF2 against r²SCAN+rVV10": {"on_each_member's_sign": {"agree": 3, "disagree": 0}, "on_each_pair's_order": {"agree": 3, "disagree": 0}, "mean_difference": -0.47, "mean_absolute_difference_as_percent_of_the_mean_size": 5.4, "mean_absolute_difference_in_changes_between_members_as_percent_of_their_mean_size": 29.3}}}, {"quantity": "the energy to take off MoX₅(g), in eV", "methods_and_checks": ["r²SCAN+rVV10. Each value is one local removal from the lowest structure that a search found, with ligands from within 5 Å. What stays behind was only relaxed, so a value is an upper bound, and can jump by several eV between members with the atom that was within reach and how well its hole heals. All the methods share those structures, so their agreement doesn't make such a jump a trend in etching. None has been checked against a measurement. RPBE and rev-vdW-DF2 are single points on the r²SCAN+rVV10 structures and lattice, and of those only rev-vdW-DF2 has dispersion. The cell keeps the untreated lattice, so a modified layer can be strained. Energies have no zero-point, thermal or spin–orbit terms, and none is a barrier."], "members": [{"member": "Cl", "note": "Bonds cut: 5 Mo–Mo and 11 Mo–Cl. It had 2 of its 5 ligands, and took 3 from other atoms. Its own record lists a doubt.", "r²SCAN+rVV10": 10.81, "RPBE": 7.08, "rev-vdW-DF2": 9.95}, {"member": "Br", "note": "Bonds cut: 11 Mo–Br and 5 Mo–Mo. It had 2 of its 5 ligands, and took 3 from other atoms. Its own record lists a doubt.", "r²SCAN+rVV10": 11.06, "RPBE": 6.89, "rev-vdW-DF2": 10.17}], "agreement": {"margin": 0.03, "all methods": {"on_each_member's_sign": {"agree": 2, "disagree": 0}, "on_each_pair's_order": {"agree": 0, "disagree": 1}}, "RPBE against r²SCAN+rVV10": {"on_each_member's_sign": {"agree": 2, "disagree": 0}, "on_each_pair's_order": {"agree": 0, "disagree": 1}, "mean_difference": -3.95, "mean_absolute_difference_as_percent_of_the_mean_size": 36.1, "mean_absolute_difference_in_changes_between_members_as_percent_of_their_mean_size": 176.0}, "rev-vdW-DF2 against r²SCAN+rVV10": {"on_each_member's_sign": {"agree": 2, "disagree": 0}, "on_each_pair's_order": {"agree": 1, "disagree": 0}, "mean_difference": -0.875, "mean_absolute_difference_as_percent_of_the_mean_size": 8.0, "mean_absolute_difference_in_changes_between_members_as_percent_of_their_mean_size": 12.0}}}]}